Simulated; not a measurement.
{"formula": "ZnO", "space_group": "F-43m", "property": "core-level shift in X-ray photoemission", "of": {"line": "Zn 2p", "reference": "zinc, in space group 194"}, "method": {"name": "r²SCAN without spin–orbit coupling, with a core electron taken out of one atom in a supercell of 54 atoms, and the valence electrons relaxed (ΔSCF). Our own script subtracts the reference crystal's result", "program": "VASP 6.6.1, with our DFT code and pydefect 0.10.1 for a charged supercell's images", "known_error": "In our tests on 16 lines of oxides with a gap, 11 shifts were 0.4 to 1.5 eV above the measured ones, by 1.1 on average, and the others, which were Ti's and those of the narrow-gap Bi₂O₂Se, were up to 0.8 below them."}, "notes": ["The hole leaves the supercell charged. The screening part includes a correction of +0.54 eV for its periodic images, with the electrons' permittivity of 4.5 that our DFT code gives in r²SCAN.", "Counted from the valence band's top, as the known error's measurements of such crystals are too, a shift tells as much of that top as of the atom's charge. Counted from the Fermi level, as most spectra are, the line would lie higher by up to that top's real distance from the conduction band. The top is r²SCAN's, whose error differs between kinds of state, so a small shift between two crystals with unlike tops may be the functional's.", "A positive shift is a higher binding energy than the reference's. The initial-state part is from the level's depth in the ground state, and the screening part is positive where the hole is screened less well than in the reference. Satellites, vibrations and surfaces are left out.", "The level's depth is from the crystal's own cell, and the screening part from two runs of the supercell with the same settings, with the hole and without. There the hole's atom is a species of its own, and the others may have softer PAW files.", "The reference was calculated at its measured structure.", "The remaining notes are on the crystal's structure and ground state.", "A real form can lie above another if it is made at high pressure or temperature. DFT can also misrank two forms, as r²SCAN puts rutile above anatase, and hcp Co above bcc.", "The gap of an oxide of Zn, Cd, In or tetravalent Sn in r²SCAN is often half the real one."], "caution": "The crystal's structure or ground state is in some doubt; see the notes after the results.", "values": {"binding_energy_from_the_valence_band_top_eV": 1019.91, "binding_energy_shift_eV": -1.89, "initial_state_part_eV": -3.89, "screening_part_eV": 2.0, "counted_from": "the valence band's top", "reference_counted_from": "the Fermi level"}, "structure": {"cell": {"a": 4.553}, "sites": [["Zn", "4a", 0, 0, 0], ["O", "4c", 0.25, 0.25, 0.25]], "relaxed_in": "r²SCAN", "starting_structure": "a calculated one from the Materials Project"}, "ground_state": {"method": "r²SCAN", "program": "our DFT code", "energy_above_hull_meV_per_atom": 9, "magnetic_order": "none"}, "notes_on_the_results": {"notes": ["The remaining notes are on the crystal's structure and ground state.", "The crystal lies 9 meV per atom above another structure of this formula, a measured one (COD 2300450) in space group P6_3mc."]}, "run_times": {"this_property": ["Our DFT code, r²SCAN DFPT permittivity and Born charges with their ground state (2 atoms, 11×11×11 k-mesh, 11×11×11 k-mesh for the density and further k-points of its own for the field's response): 15 s on 4 vCPUs (AMD EPYC).", "pydefect, image-charge correction: 1 s on 4 vCPUs (AMD EPYC).", "Its runs, timed or not, include those on its reference."]}}